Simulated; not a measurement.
{"formula": "Sc4In2O", "space_group": "I4/mmm", "property": "surface energy and work function", "of": {"face": "(1 0 3)", "terminations": ["ScO, with In at 0.25 Å beneath it as cut", "In, with 3 Sc at 1.40 Å beneath it as cut"]}, "method": {"name": "r²SCAN on a slab", "program": "dft", "known_error": "In our r²SCAN tests, work functions were 0.2 eV too low on average and up to 0.7 (37 faces of 16 crystals), and five elements' mean surface energies within 21% of measurement; compounds' are untested."}, "notes": ["The surface stress is rough: in our test on one face of a metal, it went from 0.8 to 1.9 N/m with the mesh and the thickness.", "The slab's two sides differ, so its energy and stress are their means, and any pair of numbers is in the order of the terminations.", "The slab is bare and stoichiometric. A learned potential (PET-OMat) chose its cut and starting positions, from which r²SCAN relaxed it, with its middle held. A reconstruction may have been missed, and no other thickness was tried."], "caution": "The crystal's structure or ground state is in some doubt; see the notes after the results.", "values": {"mean_surface_energy_J_per_m2": 1.42, "work_function_eV": [3.26, 3.94], "mean_tensile_surface_stress_averaged_over_directions_N_per_m": 0.5, "outer_atoms_move_out_from_slab_middle_A": [{"Sc": -0.03, "O": -0.28}, {"In": -0.06}]}, "structure": {"cell": {"a": 4.329, "c": 15.281}, "sites": [["Sc", "4c", 0, 0.5, 0], ["Sc", "4e", 0, 0, 0.1609], ["In", "4e", 0, 0, 0.3588], ["O", "2a", 0, 0, 0]], "relaxed_in": "r²SCAN", "starting_structure": "a calculated one from the Alexandria database", "slab": {"atoms": 28, "thickness_A": 13.2, "surface_cell": {"a": 4.33, "b": 10.26, "gamma": 102.2}}}, "ground_state": {"method": "r²SCAN", "program": "dft", "energy_above_hull_meV_per_atom": 54, "magnetic_order": "none"}, "notes_on_the_results": {"notes": ["The cut breaks 18.4 Sc–In (3.02 to 3.08 Å), 13.8 Sc–Sc (3.06 to 3.28 Å) and 4.6 Sc–O (2.16 to 2.46 Å) bonds per nm², for the two new faces together.", "Another cut of this face gives 1.4 J/m².", "The remaining notes are on the crystal's structure and ground state.", "The ground state's bands, in r²SCAN, touch or overlap only slightly, and that functional can close a real gap."]}, "run_times": {"this_property": ["The learned potential PET-OMat, first guess at the structure, which DFT may not use (7 atoms): 9 s on 4 vCPUs (AMD EPYC).", "The learned potential PET-OMat, screening and relaxations of candidate slabs, 3 runs (at most 112 atoms): from 57 s (1 face) to 4.3 min (13 faces) on 16 vCPUs (AMD EPYC), summing to 6.3 min.", "r²SCAN relaxation in a fixed cell (14 atoms, 81 k-points, cell with vacuum, 5 steps): 38 s on 4 vCPUs (Intel Xeon Platinum 8488C).", "r²SCAN single point, 2 runs: 33 s (7 atoms, 1,521 k-points) and 46 s (14 atoms, 169 k-points, cell with vacuum) on 4 vCPUs (Intel Xeon).", "r²SCAN relaxation in a fixed cell, 4 runs (cell with vacuum): from 2.1 min (28 atoms, 45 k-points, 5 steps) to 3.0 min (56 atoms, 27 k-points, 6 steps) on 16 vCPUs (Intel Xeon), summing to 10 min.", "r²SCAN single point, 6 runs: from 40 s (14 atoms, 832 k-points) to 2.9 min (56 atoms, 52 k-points, cell with vacuum) on 16 vCPUs, summing to 10 min.", "r²SCAN single point, 2 runs (7 atoms): 2.9 min (1,456 k-points) and 3.1 min (1,560 k-points) on 4 vCPUs (Intel Xeon).", "Together these used 7.7 vCPU-hours.", "These runs were for 5 cuts of its faces together."]}}